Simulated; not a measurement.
{"material": "amorphous Ge₃₃Se₆₇", "nominal_atomic_percent": {"Ge": 33.0, "Se": 67.0}, "how_its_cells_were_made": "A learned potential (a NEP) cooled 6 melts of about 100 atoms (starting temperature 1200 K) at 0.7 K/ps, under 0.3 GPa, and another, PET-MAD, annealed them. VASP, in r²SCAN+rVV10 without spin, then relaxed each glass's atoms and volume at 0 K. The melts were cooled under a load, which was chosen to bring six trial glasses near their measured densities. So fast a quench leaves more disorder than a real glass has, and the composition may really crystallise or unmix.", "cell": "Number 5 of 6. One cell's values scatter about the glass's.", "atoms_in_the_cell": {"Ge": 33, "Se": 67}, "structure": {"method": "A learned potential's quench, last relaxed in r²SCAN+rVV10 by our DFT code.", "cubic_cell_side_angstrom": 14.782, "positions_angstrom": {"Ge": [[14.11, 7.05, 1.4], [11.57, 14.11, 11.0], [2.47, 5.15, 8.63], [0.24, 7.68, 4.79], [12.89, 11.45, 11.85], [6.86, 6.75, 13.84], [0.88, 10.67, 4.9], [1.71, 1.81, 14.08], [2.45, 12.52, 7.58], [8.96, 6.91, 5.21], [6.84, 9.75, 14.49], [13.9, 1.52, 12.69], [7.68, 11.38, 2.87], [9.55, 13.43, 1.61], [0.98, 7.45, 10.04], [12.83, 8.45, 7.42], [4.78, 3.96, 11.14], [3.67, 4.36, 0.17], [11.21, 5.26, 2.89], [6.12, 12.82, 12.8], [7.67, 5.01, 2.38], [7.91, 6.26, 11.63], [3.5, 1.37, 4.16], [9.53, 10.46, 5.94], [10.3, 14.09, 5.85], [9.28, 0.53, 8.51], [3.66, 12.76, 10.88], [7.84, 3.42, 10.35], [13.69, 3.52, 0.83], [9.45, 8.02, 8.65], [5.24, 3.73, 4.85], [14.46, 9.17, 13.11], [2.81, 13.31, 4.12]], "Se": [[11.17, 12.01, 5.19], [12.24, 2.19, 14.26], [3.67, 3.17, 9.24], [14.65, 9.25, 0.69], [0.4, 11.3, 12.4], [11.44, 6.86, 8.79], [1.6, 11.74, 2.91], [10.33, 4.99, 5.06], [11.93, 7.43, 2.26], [0.95, 6.34, 2.95], [7.84, 11.21, 12.93], [10.62, 8.57, 5.06], [11.61, 14.36, 2.42], [9.67, 11.01, 1.64], [5.14, 8.34, 13.55], [9.66, 4.6, 1.19], [7.29, 3.18, 3.79], [5.88, 13.54, 10.54], [1.97, 14.41, 10.63], [8.24, 2.64, 8.18], [3.71, 5.36, 12.63], [7.33, 10.47, 5.04], [12.92, 1.24, 10.57], [12.19, 9.26, 12.38], [0.96, 2.52, 1.44], [12.87, 3.61, 3.04], [3.32, 7.21, 9.38], [1.19, 7.53, 12.43], [9.58, 4.56, 11.5], [8.93, 14.59, 14.38], [2.18, 8.84, 5.6], [7.79, 6.95, 7.25], [0.52, 14.58, 13.63], [8.42, 8.38, 10.8], [10.67, 0.9, 4.07], [5.78, 10.66, 1.63], [0.29, 5.22, 9.51], [4.93, 1.71, 6.04], [3.14, 11.04, 9.31], [2.62, 14.75, 8.39], [2.46, 5.17, 6.24], [8.18, 13.94, 6.91], [8.52, 8.1, 0.08], [11.88, 13.19, 13.15], [14.62, 9.19, 9.05], [7.84, 13.73, 3.19], [6.34, 2.31, 11.84], [13.8, 6.43, 6.29], [3.49, 3.54, 3.24], [4.24, 14.48, 2.66], [4.08, 12.3, 5.87], [4.03, 1.95, 14.24], [6.35, 4.73, 0.32], [11.47, 0.45, 7.62], [9.39, 10.39, 8.28], [3.91, 12.01, 13.14], [7.29, 7.07, 3.48], [12.36, 12.3, 9.7], [1.51, 0.36, 4.93], [6.4, 5.38, 9.91], [4.74, 5.74, 6.02], [9.25, 14.69, 10.8], [6.6, 14.49, 14.46], [0.79, 3.16, 12.35], [13.74, 9.59, 4.1], [14.09, 5.52, 14.39], [0.28, 12.16, 6.66]]}}, "density": {"method": "The volume that VASP's r²SCAN+rVV10 gave after the learned potential's quench.", "known_error": "It was about 4% under the measured density in 32 chalcogenide glasses and films.", "g_per_cm3": 3.95}, "thermal_conductivity": {"method": "Calculated by the harmonic theory of Allen and Feldman, in r²SCAN+rVV10 without spin, by our plane-wave PAW DFT code. That relaxed the cell's atoms again at its volume, to 0.003 eV/Å, and found its force constants by perturbation theory, at 300 eV and Γ. They were interpolated to 4×4×4 wavevectors, with the long-ranged forces of the Born charges. A mode's diffusivity sums its couplings to the others by the heat flux, and we gave that sum's delta function a Gaussian's standard deviation of 0.42 meV, which is four spacings of the lower half of the modes. The modes have Bose–Einstein statistics, and the structure is frozen at every temperature. Anharmonicity, the long free paths of sound waves, any electrons' heat and a film's interfaces are left out.", "known_error": "It usually reads low, and it failed its check on changes. For about 35 chalcogenide glasses and films at room temperature, it gave a median of about 0.75 of the measured value, and 0.6 to 1.15 for eight in ten. Most bulk selenides read about 0.7, as did Ge₂Sb₂Te₅, the best-measured film, while one laboratory's films and two Te-rich glasses mostly read high. It followed the changes among bulk Ge–Ga–Se glasses, but among like tellurides it did worse than assuming none. Other temperatures are unchecked, and many such glasses soften or crystallise below 600 K.", "at_300_k_w_per_m_k": 0.148, "along_x_y_and_z_at_300_k_w_per_m_k": [0.114, 0.152, 0.178], "by_temperature_w_per_m_k": {"100 K": 0.127, "150 K": 0.138, "200 K": 0.144, "250 K": 0.147, "300 K": 0.148, "400 K": 0.15, "500 K": 0.151, "600 K": 0.151}}, "dielectric_response": {"method": "Perturbation theory in r²SCAN+rVV10 by our DFT code, on one shifted k-point, with the ions' part from the harmonic modes at Γ. One soft mode can dominate that part in a cell.", "known_error": "These weren't checked against measurements, and defect levels in a quenched cell's gap can inflate them. In 99 chalcogenide cells the electronic constant was a median 6% above that of a method in VASP, and the static one 9%.", "electronic_dielectric_constant": 5.62, "static_dielectric_constant": 7.56, "mean_born_charges_e": {"Ge": 2.32, "Se": -1.14}}, "run_times": ["r²SCAN+rVV10 relaxation, perturbation theory with a field and Allen–Feldman sums in our DFT code (100 atoms): 1,210 s on 16 vCPUs (AMD EPYC)."]}